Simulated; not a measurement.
{"formula": "La3Mg2Sb3O14", "space_group": "R-3m", "property": "electric field gradients and quadrupole couplings", "method": {"name": "r²SCAN", "program": "dft", "known_error": "In our tests on 74 crystals, 83 quadrupole couplings of various elements lay typically 10% from the measured ones, and within 25% four times in five, though small ones can be far off."}, "notes": ["The gradients are for atoms at rest. Vzz is the tensor's principal value of largest size. A coupling is the size of eQVzz/h, for the isotope's tabulated quadrupole moment Q (Stone, IAEA, INDC(NDS)-0833, 2021). A site's number counts its element's sites in the structure's order.", "Spin–orbit coupling is left out, which can move the gradients at and beside Sb. In our tests it moved some heavy elements' by next to nothing, and Bi's in Bi₂Se₃ by over half.", "The remaining notes are on the crystal's structure and ground state.", "The gap in r²SCAN is typically 20 to 30% too narrow, by our tests."], "caution": "Some of these results are doubtful; see the notes after them.", "values": {"sites": {"La": {"Vzz_1e21_V_per_m2": -9.74, "asymmetry": 0.85, "isotope": "139La", "quadrupole_coupling_size_MHz": 48.5, "highest_NQR_line_MHz": 9.6}, "Mg1": {"Vzz_1e21_V_per_m2": -5.37, "asymmetry": 0.0, "isotope": "25Mg", "quadrupole_coupling_size_MHz": 25.9, "highest_NQR_line_MHz": 7.76}, "Mg2": {"Vzz_1e21_V_per_m2": 0.85, "asymmetry": 0.0, "isotope": "25Mg", "quadrupole_coupling_size_MHz": 4.09, "highest_NQR_line_MHz": 1.23}, "Sb": {"Vzz_1e21_V_per_m2": -15.9, "asymmetry": 0.07, "Vzz_axis": "towards a neighbouring O", "isotope": "121Sb", "quadrupole_coupling_size_MHz": 209, "highest_NQR_line_MHz": 62.6}, "O1": {"Vzz_1e21_V_per_m2": 2.12, "asymmetry": 0.0, "isotope": "17O", "quadrupole_coupling_size_MHz": 1.31, "highest_NQR_line_MHz": 0.394}, "O2": {"Vzz_1e21_V_per_m2": 9.02, "asymmetry": 0.65, "isotope": "17O", "quadrupole_coupling_size_MHz": 5.58, "highest_NQR_line_MHz": 1.57}, "O3": {"Vzz_1e21_V_per_m2": 8.59, "asymmetry": 0.2, "isotope": "17O", "quadrupole_coupling_size_MHz": 5.32, "highest_NQR_line_MHz": 1.58}}}, "structure": {"cell": {"a": 7.497, "c": 17.744}, "sites": [["La", "9d", 0.5, 0, 0.5], ["Mg", "3a", 0, 0, 0], ["Mg", "3b", 0, 0, 0.5], ["Sb", "9e", 0.5, 0, 0], ["O", "6c", 0, 0, 0.111], ["O", "18h", 0.1327, 0.8673, 0.687], ["O", "18h", 0.1422, 0.8578, 0.4413]], "relaxed_in": "r²SCAN", "starting_structure": "a calculated one from the Open Quantum Materials Database"}, "ground_state": {"method": "r²SCAN", "program": "dft", "energy_above_hull_meV_per_atom": 7, "magnetic_order": "none"}, "notes_on_the_results": {"notes": ["Among the atoms of Sb, Vzz lies along 3 different directions.", "By Löwdin's projections, Sb's p orbital along the axis of Vzz holds 0.60 electrons, and the two across it 0.59 each on average. These counts move charge from anions to cations, so they compare only between sites with like neighbours, and to about 0.03 electron. In our tests an imbalance of under 0.2 electron followed the gradient poorly.", "Where the asymmetry is near 1, Vzz's sign and axis say little.", "The remaining notes are on the crystal's structure and ground state.", "The crystal lies 7 meV per atom above another structure of this formula, one from our own calculations in space group Cm."]}, "run_times": {"this_property": ["r²SCAN single point with electric field gradients (22 atoms, 5×5×5 k-mesh): 15 s on 4 vCPUs (AMD EPYC).", "r²SCAN single point (22 atoms, 5×5×5 k-mesh): 19 s on 4 vCPUs (AMD EPYC).", "Together these used 2.3 vCPU-minutes."]}}